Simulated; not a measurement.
{"material": "amorphous SiO₂/largely crystalline HfO₂ with an oxide layer of 75% Y and 25% Lu", "family": "dipole layers between amorphous silica and largely crystalline hafnia", "design": {"dopant": "Y", "codopant": "Lu", "share": 25}, "added_cations_1e14_per_cm2": {"Lu": 1.81, "Y": 5.44}, "method": "Learned potentials made this structure. NEP89 quenched the two films, and PET-MAD relaxed them, and then, with every mass set to 25 u, melted the middle of the stack at 5000 K, held it at 3200 K for 4.5 ps, cooled it to 1400 K in 9 ps and then to 100 K, and relaxed it. r²SCAN at 500 eV (PAW, Γ point, dipole correction) then relaxed it for up to 12 steps, towards 0.12 eV/Å. Atoms tagged 0 stayed where the potentials put them, and those tagged 2 moved as one body. The undoped stacks' and crystalline oxides' values were calculated beforehand in the DFT code, with the same PAW files. A threshold shift is the vacuum step of a blank, which is the same stack with a layer of HfO₂, less this stack's.", "check_against_measurements": "This method missed its check: for six elements, differences between mean shifts were 0.32 V off, where 0.25 was allowed and predicting no change gives 0.44. That supports a large change's direction, and not its size. The other quantities are unchecked. No measured shift was compared for Lu. Measured with Y alone, in other stacks: −0.14 V for 0.1 nm of its oxide, and −0.22 V for 0.7 nm (Zheng et al., IEEE Transactions on Electron Devices, 2022).", "limits": "There is no silicon channel, gate metal or fixed charge, and the layer was put at the interface by hand. The potentials have no explicit long-range electrostatics. PET-MAD's energies favour large dipoles more than r²SCAN's do, so it probably exaggerates differences between layers. The slab's free faces can set its gap. The melt's height is fixed by an assumed volume for each oxide, which the added thickness mostly repeats.", "note": "This is one small glass. Its step scatters from glass to glass by 0.6 to 1.2 V, depending on the layer, so only the mean of many is a prediction. A state's shares are as the DFT code divides it among the atoms, and another division would give other shares.", "zero_of_the_shifts": "The blank only adds HfO₂ to HfO₂, which should shift nothing, yet its vacuum step lies 0.26 ± 0.05 V from that of the stack with no layer, for an unknown cause. So the zero of these shifts is unsure by about that much, and those from the blank were mostly more negative than the measured ones.", "threshold_shift_of_all_cells_V": {"mean": -0.288, "standard_error": 0.077, "cells": 128, "mean_from_the_stack_with_no_layer": -0.024}, "r2SCAN": {"vacuum_step_hafnia_less_silica_eV": -1.853, "slab_gap_eV": 3.96, "highest_filled_state_shares": {"O": 0.95, "Si": 0.01, "Hf": 0.02, "Lu": 0.0, "Y": 0.02}, "lowest_empty_state_shares": {"O": 0.4, "Si": 0.0, "Hf": 0.6, "Lu": 0.0, "Y": 0.0}, "threshold_shift_V": 0.902, "largest_force_left_eV_per_angstrom": 0.076, "dopants": {"Lu": {"effective_coordination_number": 5.92, "oxygen_bond_angstrom": 2.261, "share_of_its_oxygens_on_Si": 0.54, "share_of_its_oxygens_on_Hf": 0.69}, "Y": {"effective_coordination_number": 5.13, "oxygen_bond_angstrom": 2.274, "share_of_its_oxygens_on_Si": 0.79, "share_of_its_oxygens_on_Hf": 0.38}}, "Si_O_Si_bridges": 37, "oxygens_on_one_Si": 22, "O_O_bonds": 0}, "structure_from_the_learned_potentials": {"cell_angstrom": [10.5, 10.5, 29.0], "elements": "O O O O Si O O Si O O O Si O O Si O O Si O O O O O O O O O O Si O Si O Si O O Si O Si O O O O Si O Si O O Si O O Si Si Si O O Si O O O O O Si Si O Si Si O Si Si Si O O O O O O O O O O Hf Hf Hf Hf Hf O Hf O O Hf Hf O O O O O O O O Hf O O O Hf Hf O Hf O O Hf Hf O Hf O O Hf O O O O O O Hf O O Hf Hf Hf O O Hf Hf Hf O Hf O O O O O O O O O O O Lu O Y O O Y O Y O Y O O O O Y O Y Lu", "tags": "01000010101100001000110010110110011101110110101010101000111111100011011021212121222121112212122222112212122111122221211112211211211122221111122111111111111111111111", "positions_angstrom": [[1.927, 1.31, 7.601], [9.815, 9.523, 12.184], [3.949, 4.829, 5.83], [0.362, 1.265, 5.48], [1.901, 1.433, 5.968], [4.692, 8.739, 5.346], [0.018, 5.094, 9.5], [2.369, 4.428, 5.96], [4.951, 5.946, 17.722], [0.579, 6.617, 7.404], [9.588, 8.263, 16.903], [6.245, 6.933, 10.293], [9.398, 4.539, 7.181], [5.057, 4.369, 8.031], [8.849, 8.543, 6.026], [2.846, 0.21, 5.454], [6.107, 0.504, 15.054], [0.757, 1.27, 8.718], [10.086, 7.746, 5.304], [2.122, 8.178, 5.825], [5.04, 3.297, 16.012], [2.537, 2.725, 15.952], [7.41, 8.107, 5.393], [7.438, 3.297, 8.406], [5.635, 2.672, 10.076], [5.612, 6.641, 6.64], [5.006, 7.919, 9.614], [1.447, 6.279, 11.345], [5.364, 5.053, 6.6], [0.742, 3.549, 12.299], [3.183, 1.245, 12.53], [6.166, 9.104, 7.464], [8.04, 3.655, 6.929], [8.477, 3.576, 16.669], [9.147, 5.674, 15.052], [8.836, 8.24, 9.188], [9.86, 1.13, 7.913], [6.31, 9.382, 15.113], [3.978, 1.035, 11.17], [0.94, 2.466, 9.813], [2.357, 2.89, 5.406], [9.632, 1.409, 11.394], [10.469, 6.239, 10.666], [6.804, 4.389, 6.119], [9.049, 4.014, 15.14], [1.598, 4.3, 7.416], [1.357, 6.218, 14.053], [5.981, 8.136, 6.156], [10.264, 8.198, 14.374], [1.528, 5.65, 5.205], [5.527, 1.144, 10.629], [9.491, 1.085, 6.326], [6.113, 3.924, 9.196], [8.904, 10.156, 5.874], [3.611, 9.394, 7.652], [0.962, 7.053, 5.887], [3.653, 6.451, 12.893], [8.645, 9.731, 9.829], [7.578, 7.31, 9.503], [0.632, 10.48, 9.77], [6.157, 5.3, 10.099], [3.596, 3.79, 16.643], [2.089, 6.843, 12.722], [8.875, 8.168, 7.6], [4.966, 9.235, 8.543], [0.256, 5.11, 7.919], [2.176, 8.456, 12.607], [0.573, 2.272, 11.406], [3.306, 9.262, 6.052], [9.828, 10.329, 10.782], [5.394, 0.033, 9.419], [8.444, 2.309, 6.106], [2.493, 6.621, 23.733], [2.478, 0.308, 19.742], [2.489, 1.372, 23.736], [5.872, 0.262, 20.146], [5.99, 9.061, 23.791], [3.497, 2.533, 13.448], [4.238, 1.411, 21.781], [3.071, 5.157, 15.96], [9.491, 5.25, 22.261], [4.241, 2.664, 23.365], [0.742, 7.913, 23.363], [2.378, 9.704, 17.796], [7.74, 7.914, 23.363], [9.581, 5.425, 20.125], [0.667, 6.789, 19.613], [0.488, 0.42, 17.894], [7.74, 1.414, 21.78], [0.741, 2.663, 23.364], [9.581, 9.439, 18.433], [2.491, 9.061, 23.795], [3.885, 3.496, 18.21], [0.742, 4.135, 21.975], [0.737, 1.412, 21.779], [2.491, 3.812, 23.793], [9.489, 6.618, 23.733], [7.738, 6.663, 21.778], [0.324, 5.879, 17.809], [4.034, 1.869, 19.565], [5.989, 6.62, 23.733], [9.491, 3.809, 23.786], [2.53, 6.046, 19.943], [2.493, 10.5, 22.266], [7.701, 6.648, 19.722], [5.99, 1.371, 23.736], [5.99, 5.25, 22.262], [6.565, 0.82, 11.808], [7.571, 9.209, 14.139], [7.708, 1.422, 19.728], [5.756, 9.62, 18.409], [7.74, 9.386, 21.975], [5.991, 0.0, 22.266], [9.491, 9.058, 23.786], [5.991, 3.812, 23.79], [0.219, 7.005, 15.853], [4.238, 6.661, 21.776], [9.583, 0.273, 20.166], [4.249, 0.506, 17.837], [7.734, 10.454, 18.297], [5.965, 5.445, 20.161], [4.24, 4.134, 21.976], [4.24, 7.912, 23.363], [2.37, 2.765, 20.133], [10.119, 0.863, 14.818], [7.741, 2.664, 23.364], [0.751, 1.723, 19.648], [9.59, 4.295, 18.254], [4.241, 9.384, 21.976], [0.62, 2.942, 17.948], [0.715, 1.736, 16.238], [4.435, 6.665, 19.512], [9.492, 10.499, 22.264], [0.744, 9.386, 21.977], [2.491, 5.249, 22.263], [7.74, 4.136, 21.974], [2.021, 8.057, 16.364], [2.177, 0.237, 15.966], [3.493, 0.006, 13.535], [6.169, 7.98, 19.532], [8.236, 3.132, 14.08], [9.491, 1.367, 23.736], [0.74, 6.66, 21.779], [7.845, 5.458, 18.179], [9.235, 7.946, 19.714], [6.347, 7.417, 11.833], [6.203, 4.129, 17.712], [6.274, 8.828, 16.648], [8.625, 7.517, 13.141], [10.182, 7.647, 9.856], [6.183, 2.608, 19.181], [0.987, 9.858, 13.824], [1.573, 1.128, 12.176], [4.452, 8.471, 12.494], [3.94, 8.389, 18.29], [8.046, 1.048, 13.501], [0.152, 3.557, 15.259], [5.039, 8.464, 14.572], [1.065, 8.604, 18.917], [9.221, 2.762, 19.576], [1.939, 4.105, 14.029], [9.33, 6.096, 11.761], [3.995, 7.148, 16.12], [4.142, 1.292, 15.287]]}, "structure_after_r2SCAN": {"cell_angstrom": [10.5, 10.5, 29.0], "elements": "O O O O Si O O Si O O O Si O O Si O O Si O O O O O O O O O O Si O Si O Si O O Si O Si O O O O Si O Si O O Si O O Si Si Si O O Si O O O O O Si Si O Si Si O Si Si Si O O O O O O O O O O Hf Hf Hf Hf Hf O Hf O O Hf Hf O O O O O O O O Hf O O O Hf Hf O Hf O O Hf Hf O Hf O O Hf O O O O O O Hf O O Hf Hf Hf O O Hf Hf Hf O Hf O O O O O O O O O O O Lu O Y O O Y O Y O Y O O O O Y O Y Lu", "tags": "01000010101100001000110010110110011101110110101010101000111111100011011021212121222121112212122222112212122111122221211112211211211122221111122111111111111111111111", "positions_angstrom": [[1.927, 1.31, 7.601], [9.479, 9.846, 12.108], [3.949, 4.829, 5.83], [0.362, 1.265, 5.48], [1.901, 1.433, 5.968], [4.692, 8.739, 5.346], [-0.02, 5.147, 9.489], [2.369, 4.428, 5.96], [4.486, 5.975, 17.324], [0.579, 6.617, 7.404], [9.207, 8.278, 16.58], [6.177, 6.929, 10.272], [9.398, 4.539, 7.181], [5.057, 4.369, 8.031], [8.849, 8.543, 6.026], [2.846, 0.21, 5.454], [5.903, 0.53, 15.01], [0.757, 1.27, 8.718], [10.086, 7.746, 5.304], [2.122, 8.178, 5.825], [4.611, 3.312, 15.779], [2.159, 2.625, 15.725], [7.41, 8.107, 5.393], [7.438, 3.297, 8.406], [5.659, 2.68, 10.101], [5.612, 6.641, 6.64], [4.972, 7.923, 9.588], [1.423, 6.288, 11.316], [5.364, 5.053, 6.6], [0.324, 3.744, 12.084], [2.887, 1.443, 12.308], [6.166, 9.104, 7.464], [8.04, 3.655, 6.929], [8.042, 3.554, 16.36], [8.751, 5.617, 14.74], [8.795, 8.272, 9.179], [9.86, 1.13, 7.913], [6.035, 9.401, 15.017], [3.617, 1.337, 10.886], [0.885, 2.544, 9.716], [2.357, 2.89, 5.406], [9.351, 1.604, 11.065], [10.421, 6.289, 10.648], [6.804, 4.389, 6.119], [8.646, 3.947, 14.842], [1.598, 4.3, 7.416], [1.156, 6.289, 13.944], [5.981, 8.136, 6.156], [9.909, 8.142, 14.086], [1.528, 5.65, 5.205], [5.23, 1.194, 10.578], [9.491, 1.085, 6.326], [6.116, 3.919, 9.188], [8.904, 10.156, 5.874], [3.611, 9.394, 7.652], [0.962, 7.053, 5.887], [3.52, 6.666, 13.118], [8.533, 9.799, 9.68], [7.543, 7.357, 9.568], [0.56, 10.525, 9.798], [6.15, 5.303, 10.079], [3.15, 3.741, 16.415], [1.97, 6.949, 12.687], [8.875, 8.168, 7.6], [4.966, 9.235, 8.543], [0.256, 5.11, 7.919], [2.013, 8.55, 12.479], [0.278, 2.434, 11.234], [3.306, 9.262, 6.052], [9.63, 10.499, 10.647], [5.228, 0.067, 9.398], [8.444, 2.309, 6.106], [2.033, 6.6, 23.391], [2.064, 0.287, 19.42], [2.028, 1.351, 23.394], [5.42, 0.248, 19.818], [5.53, 9.041, 23.449], [3.199, 2.706, 13.249], [3.777, 1.391, 21.439], [2.533, 5.067, 15.759], [9.031, 5.229, 21.919], [3.781, 2.644, 23.023], [0.282, 7.893, 23.021], [1.973, 9.666, 17.488], [7.279, 7.894, 23.021], [9.119, 5.41, 19.791], [0.219, 6.781, 19.288], [0.089, 0.399, 17.605], [7.28, 1.393, 21.438], [0.281, 2.643, 23.022], [9.144, 9.443, 18.114], [2.031, 9.041, 23.453], [3.455, 3.503, 17.98], [0.282, 4.115, 21.633], [0.276, 1.392, 21.437], [2.031, 3.792, 23.451], [9.029, 6.598, 23.391], [7.278, 6.643, 21.436], [-0.113, 5.855, 17.495], [3.608, 1.835, 19.263], [5.529, 6.6, 23.391], [9.031, 3.789, 23.444], [2.075, 6.04, 19.611], [2.033, 10.479, 21.924], [7.248, 6.646, 19.384], [5.53, 1.351, 23.394], [5.53, 5.23, 21.92], [6.029, 0.624, 11.849], [7.183, 9.123, 13.933], [7.267, 1.428, 19.394], [5.328, 9.583, 18.114], [7.28, 9.366, 21.633], [5.53, -0.02, 21.923], [9.031, 9.038, 23.444], [5.531, 3.791, 23.448], [-0.124, 7.007, 15.617], [3.778, 6.641, 21.434], [9.145, 0.261, 19.846], [3.844, 0.494, 17.476], [7.316, 10.465, 18.002], [5.508, 5.414, 19.78], [3.78, 4.114, 21.634], [3.78, 7.892, 23.021], [1.932, 2.723, 19.837], [9.689, 0.808, 14.636], [7.281, 2.644, 23.022], [0.315, 1.707, 19.335], [9.145, 4.281, 17.934], [3.78, 9.364, 21.634], [0.189, 2.934, 17.655], [0.325, 1.701, 15.98], [3.975, 6.654, 19.126], [9.032, 10.479, 21.921], [0.284, 9.366, 21.635], [2.031, 5.229, 21.921], [7.28, 4.116, 21.632], [1.631, 8.019, 16.106], [1.763, 0.174, 15.638], [3.313, 0.176, 13.225], [5.715, 7.962, 19.256], [7.883, 3.061, 13.762], [9.031, 1.347, 23.394], [0.28, 6.64, 21.437], [7.42, 5.481, 17.826], [8.782, 7.936, 19.363], [6.147, 7.37, 11.829], [5.746, 4.17, 17.469], [6.091, 8.728, 16.485], [8.179, 7.236, 13.121], [10.149, 7.722, 9.875], [5.737, 2.598, 18.894], [0.618, 9.856, 13.624], [1.244, 1.329, 12.115], [4.33, 8.718, 12.387], [3.521, 8.413, 18.039], [7.758, 0.916, 13.335], [-0.25, 3.51, 15.0], [4.612, 8.723, 14.514], [0.636, 8.589, 18.617], [8.776, 2.756, 19.257], [1.534, 4.103, 13.821], [9.244, 6.153, 11.7], [3.505, 7.011, 15.574], [3.855, 1.256, 15.09]]}, "run_times": ["melt and quench of 2 cells with the learned potential PET-MAD, 64 runs (164 atoms): 2,551 to 5,134 s each on 4 vCPUs (AMD EPYC, Intel Xeon).", "r²SCAN relaxation, 128 runs (164 atoms): 140 to 786 s each on 16 vCPUs (AMD EPYC, Intel Xeon).", "HSE06 single point, 4 runs (164 atoms): 558 to 772 s each on 16 vCPUs (AMD EPYC)."]}